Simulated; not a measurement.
{"formula": "InSb", "space_group": "F-43m", "property": "the optical frequencies, with the atoms that move in each", "method": {"name": "lattice dynamics at Γ, starting from the crystal as relaxed in PBE", "program": "our DFT code", "run_in": "PBE", "as_run": ["Our DFT code calculated the vibrations at Γ by perturbation theory in PBE, for the relaxed crystal."], "in_general": "The harmonic frequencies at the zone centre of the primitive cell are calculated in the ground state's own method and magnetic order, for a metal or an insulator. They leave out the longitudinal shift, anharmonicity and the rest of the zone, so they can't show that a crystal is stable. Against 15 or more crystals' measurements, r²SCAN's and HSE06's highest frequency was typically 2 or 3% off, more if soft. Our DFT code gives the force constants, or VASP the forces on displaced atoms, from which our own scripts take them. The scripts impose the crystal's symmetry and the acoustic sum rule, and find the modes."}, "notes": ["Our DFT code calculated the vibrations at Γ by perturbation theory in PBE, for the relaxed crystal."], "values": {"lowest_optical_vibration_at_Γ_in_cm⁻¹": 165, "highest_vibration_at_Γ_without_the_longitudinal_shift_in_cm⁻¹": 165}, "structure": {"cell": {"a": 6.635}, "sites": [["In", "4a", 0, 0, 0], ["Sb", "4c", 0.25, 0.25, 0.25]], "relaxed_in": "PBE", "starting_structure": "a measured one from the Crystallography Open Database"}, "notes_on_the_results": {"notes": ["Optical vibrations at Γ in cm⁻¹: 165 (×3). Its kinetic energy is 51% In and 49% Sb.", "Each element's frequency in cm⁻¹, if one of its atoms moved in every primitive cell, all in step, with the other atoms held, as a root mean square over sites and directions: In 118 and Sb 115. The root mean square of all the frequencies at Γ, with the three acoustic ones as zero, is 116 cm⁻¹."]}, "run_times": {"this_calculation": ["Our DFT code, PBE DFPT Γ-point phonons with their ground state (2 atoms, 14×14×14 k-mesh): 24 s on 4 vCPUs (Intel Xeon)."]}}